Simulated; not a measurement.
{"material": "R-3c Ga₂O₃(0001) on Fm-3m Pd(111)", "what": "A dielectric film's permittivity, and the inverse capacitance of its ideal interface, calculated in r²SCAN+rVV10", "check_against_measurements": "The interface capacitance from this method failed its check against measurements, so it is only an ideal, abrupt interface's and shouldn't be taken for a real device's. On six measured capacitors it did worse than guessing, being about 60 m²/F too low for two of amorphous Al₂O₃, for which sapphire stood in, and from 7 too low to 9 too high for the others. The permittivities were far better than guessing, but also missed the bars that were set beforehand: the static one through a few crystals with soft modes, and the electronic one narrowly.", "cell": {"method": "Both lattices are from r²SCAN+rVV10 in VASP, and the electrode is strained to fit the film. This is the pair's smallest fit, whose faces needn't be those that would grow. The learned potential PET-MAD, with D3's dispersion, relaxed 32 placings and chose the endings and how the two lie. r²SCAN+rVV10 in our DFT code then relaxed the stack to 0.01 eV/Å, within any symmetry that it nearly had, and with the electrode's last 3 Å held where that potential left it. The DFT runs have no spin. It wasn't searched for unstable modes, and nothing tests whether the two would react.", "film": {"bulk_lattice_lengths_A": [4.985, 4.985, 13.421], "atoms": 50, "thickness_between_outer_atoms_A": 20.7, "plane_at_the_interface_before_relaxing": "1 Ga"}, "electrode": {"bulk_lattice_lengths_A": [3.897, 3.897, 3.897], "atoms": 15, "thickness_between_outer_atoms_A": 8.6, "plane_at_the_interface_before_relaxing": "3 Pd", "strain_in_the_plane": "+4.5% and +4.5%"}, "shortest_distance_across": "2.39 Å, from the electrode's Pd to the film's O"}, "definitions": "The permittivity is along the film's normal. For a film of thickness t, 1/C per area is t/(ε ε₀) plus this one interface's inverse capacitance, and a capacitor's other interface adds its own. t counts from where the film would begin if all its atoms had the density of its middle, and each Å by which that plane is moved into the film adds 11.29/ε m²/F. A negative value only means that the film acts thinner than t. The added oxide thickness is the same quantity in Å of SiO₂. The electrode's imperfect screening is included. A small part of that, the Fermi level's rise within its bands, was worked out from its levels outside the program. Here t counts from 1.27 Å above the electrode's highest atom. Our DFT code's own output counts t from the input's dielectric_boundary, midway between the two sides, and lacks that small part, so it prints another value.", "with_relaxed_ions": {"method": "r²SCAN+rVV10, on 6×6 k-points with 0.15 eV of Gaussian smearing. A charged sheet over the film draws in 3×10¹² electrons per cm², and the values come from a straight line through the potential's change in the film. The ions relax in its field, at 0 K, with the film free along its normal and in shear but clamped in its plane. Constant forces cancel those that the first relaxation left.", "program": "Our DFT code (PAW, 500 eV)", "known_error": "The permittivity was a median of 4% from measurements at room temperature, on 39 crystals, but four of the five measured above 30 came out 18 to 110% too high. The inverse capacitance failed its check, and in trials on about 40 stacks a thicker film, a tighter relaxation or an electrode's finer k-mesh moved it by up to 0.8 m²/F, but for one that then fell into another structure.", "warnings": ["Some of these results are doubtful; see the notes after them."], "errors_from_the_lines_bend_and_any_leak_alone": {"permittivity": 0.4, "inverse_capacitance_m2_per_F": 0.2}, "static_permittivity": 17.8, "inverse_interface_capacitance_m2_per_F": -0.8, "added_oxide_thickness_A": -0.3, "notes_on_the_results": {"warnings": ["The gate stack's results may be inaccurate because the permittivity varies by 2.3% near the middle of the film. Use a thicker film of one material."]}}, "with_frozen_ions": {"method": "r²SCAN+rVV10, on 6×6 k-points with 0.15 eV of Gaussian smearing. A charged sheet over the film draws in 3×10¹² electrons per cm², and the values come from a straight line through the potential's change in the film. The ions are frozen.", "program": "Our DFT code (PAW, 500 eV)", "known_error": "The permittivity was 5% too high on average, against 36 measured crystals. This inverse capacitance wasn't compared with measurements. A k-mesh twice as fine moved it by up to 0.3 m²/F on ten electrodes. VASP repeated it within 0.5 on five of the six stacks that had a value in both codes.", "errors_from_the_lines_bend_and_any_leak_alone": {"permittivity": 0.01, "inverse_capacitance_m2_per_F": 0.1}, "electronic_permittivity": 3.94, "inverse_interface_capacitance_m2_per_F": -1.5, "added_oxide_thickness_A": -0.5}, "bulk_crystal": {"method": "The dielectric response of the film's bulk crystal in r²SCAN+rVV10, along the film's normal, at 0 K and in a fixed cell", "program": "our DFT code", "known_error": "Against measurements, the electronic value was 5% too high on average (41 crystals). The static one was a median of 5% off (43), but up to 60% too high where a mode is soft, and over three times too high in rutile.", "pressure_at_this_lattice_GPa": -1.2, "static_permittivity": 17.9, "electronic_permittivity": 3.95}, "structure": {"about": "As relaxed above. The first 50 atoms are the film's.", "cell_in_the_plane_A": [[4.985, 0.0], [-2.493, 4.318]], "symbols": "Ga O O O Ga Ga O O O Ga Ga O O O Ga Ga O O O Ga Ga O O O Ga Ga O O O Ga Ga O O O Ga Ga O O O Ga Ga O O O Ga Ga O O O Ga Pd Pd Pd Pd Pd Pd Pd Pd Pd Pd Pd Pd Pd Pd Pd", "positions_A": "2.49 4.32 37.16; 1.77 0.06 37.07; 4.05 1.50 37.07; 1.66 2.75 37.07; 0.00 2.88 36.19; 2.49 1.44 35.83; 0.77 4.22 34.84; -1.54 2.87 34.84; 0.78 1.54 34.84; 4.99 0.00 33.97; 0.00 2.88 33.43; 1.73 3.01 32.59; -0.98 4.31 32.59; 4.24 1.32 32.59; 2.49 1.44 31.78; 2.49 4.32 31.16; 3.25 2.75 30.36; 0.98 1.44 30.36; 3.25 0.13 30.36; 0.00 2.88 29.54; 2.49 1.44 28.95; -0.76 1.57 28.13; 1.51 2.88 28.13; -0.76 4.19 28.13; 2.49 4.32 27.31; 0.00 2.88 26.71; 0.76 1.31 25.90; 0.98 4.32 25.90; 3.25 3.01 25.90; 2.49 1.44 25.08; 2.49 4.32 24.48; 1.74 0.13 23.67; 4.01 1.44 23.67; 1.74 2.75 23.67; 0.00 2.88 22.86; 2.49 1.44 22.25; 0.76 4.18 21.44; -1.51 2.88 21.44; 0.75 1.57 21.44; 0.00 0.00 20.64; 0.00 2.88 20.02; 1.74 2.98 19.20; 1.54 0.02 19.20; 4.20 1.32 19.20; 2.49 1.44 18.23; -2.49 4.32 17.89; 3.23 2.82 16.98; 0.93 1.38 16.98; 3.32 0.11 16.98; 0.00 2.88 16.45; 0.00 2.88 6.00; 0.83 1.44 8.16; -0.83 4.31 10.28; 0.00 2.88 12.45; 3.36 0.07 14.59; -2.49 4.32 6.00; -1.66 2.88 8.16; -0.82 1.45 10.28; 2.49 4.32 12.39; 0.87 1.37 14.59; 2.49 1.44 6.00; 0.83 4.32 8.16; 1.65 2.88 10.28; 2.49 1.44 12.38; 3.25 2.87 14.59"}, "run_times": ["structure search with the learned potential PET-MAD and D3 (65 atoms): 164 s on 16 vCPUs (AMD EPYC).", "r²SCAN+rVV10 relaxation of the stack in our DFT code (65 atoms): 204 s on 16 vCPUs (AMD EPYC).", "r²SCAN+rVV10 gating of the stack with frozen ions in our DFT code (65 atoms): 187 s on 16 vCPUs (AMD EPYC).", "r²SCAN+rVV10 gating of the stack with relaxed ions in our DFT code (65 atoms): 551 s on 16 vCPUs (AMD EPYC).", "r²SCAN+rVV10 dielectric response of the bulk crystal in our DFT code (10 atoms): 63 s on 16 vCPUs (AMD EPYC)."]}